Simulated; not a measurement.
{"material": "amorphous SiO₂/largely crystalline HfO₂ with an oxide layer of 50% Nb and 50% Zr", "family": "dipole layers between amorphous silica and largely crystalline hafnia", "design": {"dopant": "Nb", "codopant": "Zr", "share": 50}, "added_cations_1e14_per_cm2": {"Nb": 3.63, "Zr": 3.63}, "method": "Learned potentials made this structure. NEP89 quenched the two films, and PET-MAD relaxed them, and then, with every mass set to 25 u, melted the middle of the stack at 5000 K, held it at 3200 K for 4.5 ps, cooled it to 1400 K in 9 ps and then to 100 K, and relaxed it. r²SCAN at 500 eV (PAW, Γ point, dipole correction) then relaxed it for up to 12 steps, towards 0.12 eV/Å. Atoms tagged 0 stayed where the potentials put them, and those tagged 2 moved as one body. The undoped stacks' and crystalline oxides' values were calculated beforehand in the DFT code, with the same PAW files. A threshold shift is the vacuum step of a blank, which is the same stack with a layer of HfO₂, less this stack's.", "check_against_measurements": "This method missed its check: for six elements, differences between mean shifts were 0.32 V off, where 0.25 was allowed and predicting no change gives 0.44. That supports a large change's direction, and not its size. The other quantities are unchecked. No measured shift was compared for Nb. No measured shift was compared for Zr.", "limits": "There is no silicon channel, gate metal or fixed charge, and the layer was put at the interface by hand. The potentials have no explicit long-range electrostatics. PET-MAD's energies favour large dipoles more than r²SCAN's do, so it probably exaggerates differences between layers. The slab's free faces can set its gap. The melt's height is fixed by an assumed volume for each oxide, which the added thickness mostly repeats.", "note": "This is one small glass. Its step scatters from glass to glass by 0.6 to 1.2 V, depending on the layer, so only the mean of many is a prediction. A state's shares are as the DFT code divides it among the atoms, and another division would give other shares.", "zero_of_the_shifts": "The blank only adds HfO₂ to HfO₂, which should shift nothing, yet its vacuum step lies 0.26 ± 0.05 V from that of the stack with no layer, for an unknown cause. So the zero of these shifts is unsure by about that much, and those from the blank were mostly more negative than the measured ones. This layer's mean shift is negative from the blank and positive from the stack with no layer, so the calculation doesn't show which way it moves a threshold.", "threshold_shift_of_all_cells_V": {"mean": -0.132, "standard_error": 0.067, "cells": 126, "mean_from_the_stack_with_no_layer": 0.133}, "r2SCAN": {"vacuum_step_hafnia_less_silica_eV": -1.651, "slab_gap_eV": 3.945, "highest_filled_state_shares": {"Si": 0.0, "O": 0.95, "Hf": 0.01, "Zr": 0.02, "Nb": 0.01}, "lowest_empty_state_shares": {"Si": 0.02, "O": 0.31, "Hf": 0.01, "Zr": 0.03, "Nb": 0.62}, "threshold_shift_V": -0.202, "largest_force_left_eV_per_angstrom": 0.117, "dopants": {"Nb": {"effective_coordination_number": 4.2, "oxygen_bond_angstrom": 1.885, "share_of_its_oxygens_on_Si": 0.28, "share_of_its_oxygens_on_Hf": 0.5}, "Zr": {"effective_coordination_number": 5.17, "oxygen_bond_angstrom": 2.067, "share_of_its_oxygens_on_Si": 0.06, "share_of_its_oxygens_on_Hf": 0.61}}, "Si_O_Si_bridges": 45, "oxygens_on_one_Si": 6, "O_O_bonds": 0}, "structure_from_the_learned_potentials": {"cell_angstrom": [10.5, 10.5, 29.0], "elements": "Si Si Si O O O O O Si O O O O O O O O O Si O Si O O O Si O O O O O Si O Si O O Si Si O Si Si Si O O O Si O O O Si O O Si O Si Si O O O O O O O O Si O O O Si Si O Si Si Hf O O Hf Hf O Hf O O O O O O Hf O Hf O Hf Hf O O Hf Hf O O O O Hf O O Hf O O O O Hf Hf Hf O Hf O O O O O Hf O O O O O Hf O Hf Hf O Hf O O O Hf O Hf O O O O O Hf O O O O Zr O Zr O O O O O Zr O O Nb O O O O Nb O O O Nb Zr Nb O O", "tags": "10100011001001011011010010101011010110001111011001101101000110010101100012212221222112122222121212221112112111221111212111212122111122222121112111111111111111111111111111", "positions_angstrom": [[4.021, 8.55, 12.202], [5.356, 6.507, 5.634], [5.566, 1.555, 8.948], [4.18, 5.397, 5.473], [1.628, 4.806, 5.401], [1.114, 8.47, 7.568], [5.021, 2.339, 10.266], [4.973, 4.302, 12.147], [8.049, 5.33, 5.846], [6.78, 2.412, 8.298], [1.036, 5.988, 18.413], [6.089, 2.103, 5.782], [2.906, 4.525, 7.697], [1.368, 2.009, 13.333], [0.042, 10.028, 5.769], [9.116, 1.887, 9.716], [4.561, 7.03, 11.947], [6.75, 5.894, 5.04], [2.852, 5.607, 8.899], [5.742, 7.984, 9.389], [1.043, 8.726, 5.976], [4.297, 9.511, 10.9], [2.514, 9.02, 5.416], [9.442, 9.755, 8.102], [0.21, 1.904, 9.29], [4.476, 9.098, 7.32], [2.432, 8.66, 12.345], [7.927, 3.803, 6.354], [0.317, 10.155, 12.446], [8.487, 1.21, 6.551], [0.276, 4.738, 10.11], [1.008, 1.245, 10.572], [0.017, 8.71, 8.726], [0.18, 4.826, 11.726], [3.513, 2.834, 5.76], [0.535, 1.267, 12.164], [8.42, 2.027, 11.199], [0.571, 7.324, 5.315], [4.574, 1.642, 6.133], [4.758, 7.742, 8.154], [5.683, 2.926, 11.648], [9.66, 2.153, 12.222], [7.277, 3.181, 11.336], [5.551, 1.759, 12.826], [0.358, 5.767, 5.754], [0.789, 3.401, 9.382], [0.798, 9.089, 10.093], [5.62, 6.753, 7.216], [9.351, 6.058, 8.28], [1.425, 5.81, 9.654], [9.284, 4.994, 9.487], [4.083, 9.208, 5.739], [3.915, 5.223, 10.054], [1.003, 5.986, 12.537], [9.804, 0.37, 6.973], [9.59, 7.445, 9.042], [4.896, 7.964, 5.014], [0.142, 5.61, 7.375], [4.504, 1.344, 7.738], [6.152, 0.109, 9.405], [2.554, 5.552, 12.319], [0.369, 1.413, 7.678], [4.37, 0.25, 5.315], [4.017, 5.527, 11.644], [9.456, 5.36, 5.019], [0.342, 7.381, 12.004], [3.315, 7.041, 8.32], [0.95, 8.853, 11.701], [5.799, 9.309, 10.287], [8.207, 6.273, 7.166], [3.06, 4.377, 6.074], [7.349, 2.369, 6.762], [6.432, 2.109, 18.665], [9.869, 5.093, 23.929], [6.372, 7.9, 23.985], [4.272, 8.999, 15.817], [1.122, 9.051, 23.554], [9.871, 10.343, 23.93], [8.119, 3.801, 23.558], [4.792, 9.246, 13.468], [1.121, 7.581, 22.163], [1.119, 5.057, 21.971], [2.869, 5.094, 23.925], [10.059, 6.893, 16.602], [1.659, 0.267, 15.28], [2.871, 1.218, 22.455], [2.813, 0.902, 20.281], [8.123, 9.05, 23.558], [6.367, 2.651, 23.986], [6.37, 1.214, 22.46], [1.12, 3.801, 23.553], [8.118, 2.33, 22.172], [7.674, 0.708, 11.732], [2.871, 6.468, 22.455], [8.118, 4.7, 19.911], [4.629, 10.307, 21.972], [6.655, 9.043, 11.631], [2.871, 7.904, 23.98], [4.626, 5.058, 21.973], [4.621, 3.801, 23.555], [9.814, 8.826, 20.155], [2.89, 6.163, 20.276], [1.094, 9.939, 19.928], [8.121, 7.58, 22.169], [2.788, 5.822, 16.696], [1.01, 8.536, 18.344], [8.12, 5.054, 21.975], [2.77, 7.32, 18.566], [9.834, 7.29, 18.672], [4.698, 4.849, 19.845], [4.623, 7.582, 22.167], [9.868, 1.215, 22.458], [2.844, 8.804, 20.097], [0.47, 4.147, 15.907], [1.359, 0.498, 18.161], [6.36, 6.184, 20.25], [8.12, 10.305, 21.975], [2.91, 2.18, 18.595], [6.37, 5.091, 23.932], [4.07, 8.808, 17.911], [6.615, 1.566, 16.615], [1.109, 3.135, 18.479], [1.119, 10.307, 21.971], [8.059, 9.87, 19.912], [9.874, 7.903, 23.981], [4.517, 9.965, 19.763], [4.624, 9.051, 23.556], [1.118, 2.33, 22.164], [1.113, 4.65, 19.917], [6.403, 0.864, 20.31], [8.116, 0.644, 18.352], [9.891, 6.13, 20.366], [6.372, 6.465, 22.459], [4.621, 2.332, 22.166], [9.87, 6.466, 22.457], [6.371, 10.341, 23.934], [2.872, 10.344, 23.924], [8.179, 6.08, 18.468], [2.868, 2.654, 23.979], [4.608, 0.924, 18.351], [6.556, 7.292, 18.265], [6.314, 3.619, 20.097], [9.871, 2.653, 23.982], [10.114, 1.613, 16.523], [9.941, 0.887, 20.219], [1.094, 2.245, 15.344], [8.128, 3.244, 18.378], [7.746, 10.158, 16.495], [9.854, 3.626, 20.14], [6.232, 8.852, 19.729], [7.399, 10.334, 14.433], [4.477, 7.087, 15.071], [9.652, 9.501, 16.111], [4.798, 2.194, 15.987], [4.616, 6.247, 18.315], [4.471, 0.396, 15.341], [4.707, 5.608, 16.129], [2.215, 8.406, 16.103], [4.785, 3.388, 17.98], [4.824, 4.034, 15.125], [6.412, 6.036, 16.631], [0.921, 9.767, 16.576], [0.872, 6.085, 14.137], [8.223, 8.601, 18.175], [6.236, 8.844, 16.582], [0.955, 5.887, 16.009], [9.831, 2.14, 18.528], [6.398, 10.485, 12.946], [3.018, 3.654, 19.992], [2.792, 2.382, 16.487]]}, "structure_after_r2SCAN": {"cell_angstrom": [10.5, 10.5, 29.0], "elements": "Si Si Si O O O O O Si O O O O O O O O O Si O Si O O O Si O O O O O Si O Si O O Si Si O Si Si Si O O O Si O O O Si O O Si O Si Si O O O O O O O O Si O O O Si Si O Si Si Hf O O Hf Hf O Hf O O O O O O Hf O Hf O Hf Hf O O Hf Hf O O O O Hf O O Hf O O O O Hf Hf Hf O Hf O O O O O Hf O O O O O Hf O Hf Hf O Hf O O O Hf O Hf O O O O O Hf O O O O Zr O Zr O O O O O Zr O O Nb O O O O Nb O O O Nb Zr Nb O O", "tags": "10100011001001011011010010101011010110001111011001101101000110010101100012212221222112122222121212221112112111221111212111212122111122222121112111111111111111111111111111", "positions_angstrom": [[4.105, 8.433, 12.117], [5.356, 6.507, 5.634], [5.596, 1.506, 8.932], [4.18, 5.397, 5.473], [1.628, 4.806, 5.401], [1.114, 8.47, 7.568], [5.071, 2.212, 10.296], [4.989, 4.182, 12.121], [8.049, 5.33, 5.846], [6.78, 2.412, 8.298], [1.231, 5.511, 18.264], [6.089, 2.103, 5.782], [2.906, 4.525, 7.697], [1.467, 1.845, 13.284], [0.042, 10.028, 5.769], [9.149, 1.894, 9.727], [4.613, 6.922, 11.806], [6.75, 5.894, 5.04], [2.872, 5.595, 8.891], [5.767, 7.938, 9.366], [1.043, 8.726, 5.976], [4.451, 9.514, 10.924], [2.514, 9.02, 5.416], [9.442, 9.755, 8.102], [0.233, 1.888, 9.277], [4.476, 9.098, 7.32], [2.519, 8.592, 12.248], [7.927, 3.803, 6.354], [0.361, 10.056, 12.412], [8.487, 1.21, 6.551], [0.3, 4.704, 10.063], [1.036, 1.193, 10.531], [0.017, 8.71, 8.726], [0.206, 4.733, 11.677], [3.513, 2.834, 5.76], [0.583, 1.162, 12.121], [8.465, 1.971, 11.215], [0.571, 7.324, 5.315], [4.574, 1.642, 6.133], [4.758, 7.742, 8.154], [5.724, 2.8, 11.68], [9.708, 2.042, 12.242], [7.314, 3.11, 11.393], [5.608, 1.61, 12.848], [0.358, 5.767, 5.754], [0.828, 3.375, 9.348], [0.836, 9.03, 10.078], [5.62, 6.753, 7.216], [9.351, 6.058, 8.28], [1.447, 5.794, 9.651], [9.303, 4.975, 9.469], [4.083, 9.208, 5.739], [3.956, 5.123, 9.988], [1.059, 5.869, 12.474], [9.804, 0.37, 6.973], [9.586, 7.444, 9.041], [4.896, 7.964, 5.014], [0.142, 5.61, 7.375], [4.504, 1.344, 7.738], [6.227, 0.053, 9.315], [2.609, 5.451, 12.25], [0.369, 1.413, 7.678], [4.37, 0.25, 5.315], [4.07, 5.41, 11.574], [9.456, 5.36, 5.019], [0.416, 7.295, 12.011], [3.315, 7.041, 8.32], [1.009, 8.762, 11.671], [5.916, 9.269, 10.232], [8.207, 6.273, 7.166], [3.06, 4.377, 6.074], [7.349, 2.369, 6.762], [6.598, 1.617, 18.553], [10.048, 4.5, 23.787], [6.552, 7.307, 23.843], [4.495, 8.617, 15.679], [1.302, 8.458, 23.412], [10.05, 9.75, 23.788], [8.299, 3.208, 23.416], [4.932, 8.991, 13.406], [1.3, 6.989, 22.021], [1.298, 4.464, 21.829], [3.049, 4.501, 23.783], [10.229, 6.554, 16.503], [1.73, -0.06, 15.139], [3.05, 0.625, 22.313], [2.967, 0.362, 20.136], [8.302, 8.458, 23.416], [6.547, 2.058, 23.844], [6.549, 0.622, 22.318], [1.3, 3.209, 23.411], [8.298, 1.737, 22.03], [7.711, 0.63, 11.669], [3.051, 5.875, 22.313], [8.287, 4.196, 19.761], [4.808, 9.714, 21.83], [6.808, 8.94, 11.537], [3.051, 7.311, 23.838], [4.805, 4.465, 21.831], [4.8, 3.208, 23.413], [10.012, 8.312, 20.027], [3.078, 5.623, 20.136], [1.285, 9.438, 19.769], [8.301, 6.988, 22.027], [2.97, 5.527, 16.527], [1.227, 8.064, 18.186], [8.299, 4.461, 21.833], [2.97, 6.824, 18.468], [10.024, 6.822, 18.554], [4.879, 4.312, 19.682], [4.803, 6.989, 22.025], [10.048, 0.622, 22.316], [3.032, 8.279, 19.984], [0.617, 3.821, 15.831], [1.506, 0.037, 17.994], [6.54, 5.644, 20.099], [8.299, 9.712, 21.833], [3.066, 1.674, 18.465], [6.549, 4.499, 23.79], [4.237, 8.323, 17.777], [6.764, 1.169, 16.501], [1.275, 2.655, 18.339], [1.298, 9.714, 21.829], [8.244, 9.366, 19.76], [10.053, 7.31, 23.839], [4.698, 9.452, 19.618], [4.804, 8.458, 23.414], [1.298, 1.737, 22.022], [1.282, 4.141, 19.762], [6.582, 0.321, 20.176], [8.276, 0.184, 18.225], [10.089, 5.59, 20.22], [6.551, 5.872, 22.317], [4.801, 1.739, 22.024], [10.049, 5.873, 22.315], [6.55, 9.748, 23.792], [3.051, 9.751, 23.782], [8.374, 5.605, 18.34], [3.048, 2.061, 23.837], [4.777, 0.443, 18.243], [6.766, 6.819, 18.12], [6.488, 3.093, 19.993], [10.05, 2.06, 23.84], [10.176, 1.28, 16.395], [10.118, 0.35, 20.077], [1.217, 1.921, 15.291], [8.279, 2.776, 18.249], [7.943, 9.783, 16.331], [10.021, 3.105, 19.998], [6.408, 8.341, 19.588], [7.536, 10.11, 14.317], [4.701, 6.722, 14.88], [9.819, 9.119, 15.952], [4.97, 1.833, 15.865], [4.81, 5.748, 18.162], [4.591, 0.037, 15.248], [4.887, 5.261, 15.966], [2.419, 8.053, 15.855], [4.968, 2.913, 17.876], [4.949, 3.682, 14.992], [6.609, 5.656, 16.454], [1.108, 9.317, 16.39], [0.937, 5.859, 14.072], [8.42, 8.131, 18.048], [6.43, 8.473, 16.461], [1.119, 5.553, 15.903], [9.982, 1.662, 18.409], [6.475, 10.323, 12.879], [3.191, 3.129, 19.857], [2.964, 1.986, 16.384]]}, "run_times": ["melt and quench of 2 cells with the learned potential PET-MAD, 64 runs (170 atoms): 2,002 to 7,638 s each on 4 vCPUs (AMD EPYC, Intel Xeon).", "r²SCAN relaxation, 128 runs (170 atoms): 120 to 1,322 s each on 16 vCPUs (AMD EPYC, Intel Xeon).", "HSE06 single point, 4 runs (170 atoms): 693 to 792 s each on 16 vCPUs (AMD EPYC)."]}